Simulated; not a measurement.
{"reaction": "GaH2(OSiMe3) → GaH + SiMe3(OH)", "what": "Reductive elimination of H–OSiMe3 from dihydrido(trimethylsiloxo)gallium, in the gas", "ligands": {"OSiMe3": "trimethylsiloxo"}, "about": "Each species is calculated as one uncharged molecule in vacuum, in its lowest form found, whatever its form in a real solid, liquid or vapour. Molecules are chosen to fill series, and some have never been made.", "series": ["Reductive elimination of H–OSiMe3 from MH2(OSiMe3), in the gas", "Reductive elimination of H–X from GaH2X, in the gas"], "method": {"program": "The DFT code, in Gaussian basis sets, with all electrons and scalar relativity (X2C).", "structures": "Shapes, conformers and spins were searched with the learned potential OrbMol-v2. The lowest few of each spin were then relaxed in PBE0-D3(BJ), which also gave the harmonic vibrations. That used x2c-TZVPPall on C and H, and the energies' basis on other atoms.", "energies": "Single points on those structures, each with a search for lower electronic states, in x2c-TZVPPall (quadruple zeta from K on) with added diffuse functions, and with no counterpoise correction. Open shells are unrestricted, and so is a singlet where that lowers it. Each species has the spin that is lowest in ωB97M-V, which is the main method. ωB97M(2) is a double hybrid.", "CCSD(T)": "On restricted Hartree–Fock orbitals, in x2c-TZVPPall, plus MP2's change on going to x2c-QZVPPall with added diffuse functions. Hf to Hg instead have cc-pwCVTZ-PP and cc-pwCVQZ-PP, with core potentials. The valence is correlated, with any shells just under it, and the rest is frozen. It isn't extrapolated to a complete basis.", "thermal_terms": "An ideal gas at 1 bar, of rigid rotors with PBE0-D3(BJ)'s unscaled harmonic vibrations. The entropy of modes under about 100 cm⁻¹ is damped by Grimme's formula. Only one conformer counts, so entropies and free energies of floppy molecules are rough. All the methods share these terms, and the spin–orbit shift.", "charges_and_bond_orders": "Intrinsic charges and spin populations come from the DFT code's own form of intrinsic atomic orbitals, and bond orders are Wiberg–Mayer indices in similar orbitals.", "spin_orbit_coupling": "Only degenerate radicals' first-order lowering is counted, from their PBE0 orbitals, or for a free atom from the DFT code's built-in PBE atom."}, "check_against_measurements": "This reaction counts as unchecked, as the check had too few cases like it. On 16 measured enthalpies of reductive elimination (of H2, CH4, SiH4 or a halogen, mostly from groups 13 and 14), ωB97M-V is off by a mean of 11 kJ/mol (3.7%), and passes the marks that were set beforehand.", "check_of_the_search": "Of 139 random reactions that were searched again, with 2.5 times the effort and other random starts, 0 of 263 species and 2 of 32 saddles came out over 4 kJ/mol lower. The largest fall in a barrier was 41 kJ/mol (13%). The reaction enthalpies moved by a mean of 0.1 kJ/mol (0.04%). That leaves out 1 whose repeat hadn't ended.", "products_less_reactants": {"enthalpy_at_298_K_kJ_per_mol": {"ωB97M-V": 134.2, "PBE0-D3(BJ)": 139.5, "r²SCAN-D4": 157.6, "ωB97M(2)": 145.2, "CCSD(T)": 138.4}, "agreement": "The 5 values agree on its sign. They span 23 kJ/mol, or 18% of ωB97M-V's.", "its_parts_kJ_per_mol": {"ωB97M-V electronic energy": 132.9, "spin–orbit shift": 0.0, "PBE0-D3(BJ) zero-point energy": -1.2, "heating to 298 K": 2.4}, "PBE0-D3(BJ)_entropy_at_298_K_J_per_mol_K": 139, "ωB97M-V_Gibbs_energy_at_1_bar_kJ_per_mol": {"298 K": 93, "500 K": 63, "700 K": 33}, "D3(BJ)_dispersion's_part_of_PBE0's_value_kJ_per_mol": 7.0}, "barrier": {"path": "One step, in the reactant's spin, in which a hydrogen moves from the centre to the ligand, which leaves. No other mechanism was searched, and one may be faster.", "search": "It's the lowest found in 24 tries with the learned potential OrbMol-v2, refined in PBE0-D3(BJ). Only the potential's own saddle, which lies close by, was followed downhill to both sides.", "check_against_measurements": "This reaction counts as unchecked, as the check had too few cases like it. A check on 9 measured activation energies (of β-hydride elimination from alkyls of B, Al and Ga, and of the decay of SiH4, Si2H6 and GeH4) missed its marks, as only 5 gave a saddle in PBE0. With ωB97M-V added for such saddles, 9 of the same cases give one, and ωB97M-V is off by a mean of 10 kJ/mol (6.3%), and most on Si2H6, whose saddle lies under its products. Its changes between like molecules are 83% off, and too few are clear for a verdict.", "from_the_separate_reactants_to_the_saddle_without_tunnelling": {"enthalpy_at_298_K_kJ_per_mol": {"ωB97M-V": 238.9, "PBE0-D3(BJ)": 227.1, "r²SCAN-D4": 221.8, "ωB97M(2)": 243.3, "CCSD(T)": 238.8}, "agreement": "The 5 values agree on its sign. They span 22 kJ/mol, or 9% of ωB97M-V's.", "its_parts_kJ_per_mol": {"ωB97M-V electronic energy": 247.1, "spin–orbit shift": 0.0, "PBE0-D3(BJ) zero-point energy": -8.7, "heating to 298 K": 0.5}, "PBE0-D3(BJ)_entropy_at_298_K_J_per_mol_K": 12, "ωB97M-V_Gibbs_energy_at_1_bar_kJ_per_mol": {"298 K": 235, "500 K": 233, "700 K": 232}, "D3(BJ)_dispersion's_part_of_PBE0's_value_kJ_per_mol": 0.6}, "saddle_in_PBE0-D3(BJ)": {"imaginary_wavenumber_cm⁻¹": 1496, "breaking": [{"bond": "Ga–H", "length_Å": 1.626, "order": 0.68}, {"bond": "Ga–O", "length_Å": 1.993, "order": 0.69}], "forming": [{"bond": "O–H", "length_Å": 1.384, "order": 0.26}], "moving_hydrogen's_intrinsic_charge_e": 0.17, "centre's_intrinsic_charge_e": 0.41, "atoms_Å": "Ga 0.000 0.000 0.000; H 0.647 -1.034 1.075; H -0.777 0.409 -1.310; C -1.211 -3.847 -1.410; Si -0.235 -3.525 0.151; C 1.222 -4.686 0.264; C -1.334 -3.736 1.650; O 0.326 -1.963 0.102; H -1.606 -4.866 -1.420; H -0.585 -3.721 -2.296; H -2.056 -3.160 -1.496; H 1.810 -4.487 1.163; H 0.895 -5.728 0.301; H 1.881 -4.570 -0.599; H -2.199 -3.071 1.603; H -0.788 -3.512 2.570; H -1.704 -4.761 1.724"}}, "rates": {"method": "Transition-state theory for this one path, with no tunnelling or recrossing. It's capped where the step or its reverse would outrun the collisions of hard spheres 5 Å across. It's the forward rate alone, in the high-pressure limit, so a small molecule at a reactor's pressure can be far slower, and a surface far faster. The rates aren't checked against measurements, and an error of 10 kJ/mol changes one 8-fold at 300 °C. The methods share their entropies, whose error can be tenfold too, and isn't in the spread.", "200 °C": {"log10_of_the_rate_per_s": {"ωB97M-V": -12.8, "PBE0-D3(BJ)": -11.5, "r²SCAN-D4": -10.9, "ωB97M(2)": -13.3, "CCSD(T)": -12.8}, "spread_across_methods_in_powers_of_ten": 2.4, "in_ωB97M-V": {"set_by": "the saddle", "ΔH_kJ_per_mol": 239, "log10_of_the_prefactor_of_exp(−ΔH/RT)_per_s": 13.5}}, "300 °C": {"log10_of_the_rate_per_s": {"ωB97M-V": -8.1, "PBE0-D3(BJ)": -7.1, "r²SCAN-D4": -6.6, "ωB97M(2)": -8.5, "CCSD(T)": -8.1}, "spread_across_methods_in_powers_of_ten": 2.0, "in_ωB97M-V": {"set_by": "the saddle", "ΔH_kJ_per_mol": 238, "log10_of_the_prefactor_of_exp(−ΔH/RT)_per_s": 13.6}}, "400 °C": {"log10_of_the_rate_per_s": {"ωB97M-V": -4.9, "PBE0-D3(BJ)": -3.9, "r²SCAN-D4": -3.5, "ωB97M(2)": -5.2, "CCSD(T)": -4.9}, "spread_across_methods_in_powers_of_ten": 1.7, "in_ωB97M-V": {"set_by": "the saddle", "ΔH_kJ_per_mol": 238, "log10_of_the_prefactor_of_exp(−ΔH/RT)_per_s": 13.6}}}, "species": [{"species": "GaH2(OSiMe3)", "name": "dihydrido(trimethylsiloxo)gallium", "formula": "C3H11GaOSi", "spin": "singlet", "starts_relaxed": {"by the learned potential": 32, "by DFT, until clearly higher": 3}, "in_PBE0-D3(BJ)": {"bonds_to_the_centre": [{"ligand": "H", "count": 2, "distances_Å": {"Ga–H": 1.549}, "bond_order": 0.91, "relaxed_force_constant_N_per_m": 230, "ligand's_intrinsic_charge_e": -0.17}, {"ligand": "OSiMe3", "count": 1, "distances_Å": {"Ga–O": 1.771}, "bond_order": 0.88, "relaxed_force_constant_N_per_m": 373, "ligand's_intrinsic_charge_e": -0.44}], "angles_degrees": {"H–Ga–H": [129], "H–Ga–O": [114, 117]}, "centre's_charge_e": {"intrinsic": 0.76, "Bader": 1.41}, "dipole_moment_D": 0.83, "highest_filled_level_eV": -7.8, "orbital_gap_eV": 6.49, "zero_point_energy_kJ_per_mol": 337.5, "entropy_at_298_K_J_per_mol_K": 430, "strongest_harmonic_infrared_bands_[cm⁻¹,km/mol]": [[731, 243], [857, 242], [993, 481], [1996, 134], [2032, 138]], "atoms_Å": "Ga 0.000 0.000 0.000; H -0.096 1.139 -1.046; H -1.036 -0.431 1.057; C 3.953 -2.347 -0.224; Si 2.890 -0.950 -0.856; C 3.768 0.686 -0.624; C 2.509 -1.199 -2.671; O 1.491 -0.956 0.011; H 4.903 -2.395 -0.763; H 4.173 -2.218 0.838; H 3.446 -3.307 -0.346; H 3.991 0.865 0.430; H 3.156 1.516 -0.986; H 4.713 0.708 -1.173; H 1.982 -2.142 -2.835; H 3.424 -1.220 -3.268; H 1.882 -0.390 -3.056"}}, {"species": "GaH", "name": "gallium monohydride", "formula": "HGa", "spin": "singlet", "spins_tried": ["singlet", "triplet"], "starts_relaxed": {"by the learned potential": 14, "by DFT, until clearly higher": 2}, "in_PBE0-D3(BJ)": {"bonds_to_the_centre": [{"ligand": "H", "count": 1, "distances_Å": {"Ga–H": 1.674}, "bond_order": 0.96, "relaxed_force_constant_N_per_m": 145, "ligand's_intrinsic_charge_e": -0.2}], "centre's_charge_e": {"intrinsic": 0.2, "Bader": 0.51}, "dipole_moment_D": 0.47, "highest_filled_level_eV": -5.97, "orbital_gap_eV": 4.27, "zero_point_energy_kJ_per_mol": 9.4, "entropy_at_298_K_J_per_mol_K": 200, "strongest_harmonic_infrared_bands_[cm⁻¹,km/mol]": [[1572, 852]], "atoms_Å": "Ga 0.000 0.000 0.000; H -1.279 0.527 0.943"}}, {"species": "SiMe3(OH)", "name": "trimethylsilanol", "formula": "C3H10OSi", "smiles": "C[Si](C)(C)O", "spin": "singlet"}], "run_times": ["search over shapes, conformers and spins, with the learned potential OrbMol-v2, 3 runs (2 to 17 atoms): 13 to 151 s each on 4 vCPUs (AMD EPYC, Intel Xeon).", "PBE0-D3(BJ) relaxations and vibrations, in the DFT code (17 atoms): 202 s on 8 vCPUs (AMD EPYC).", "single points in four functionals, with PBE0's charges and bond orders, in the DFT code, 2 runs (17 atoms): 100 to 111 s each on 8 vCPUs (AMD EPYC).", "PBE0-D3(BJ) relaxations and vibrations, in the DFT code, 2 runs (2 to 15 atoms): 22 to 84 s each on 4 vCPUs (AMD EPYC).", "single points in four functionals, with PBE0's charges and bond orders, in the DFT code, 2 runs (2 to 15 atoms): 22 to 85 s each on 4 vCPUs (AMD EPYC).", "CCSD(T) in a triple-zeta basis, and MP2 in a quadruple-zeta one, in the DFT code, 3 runs (15 to 17 atoms): 52 to 208 s each on 16 vCPUs (AMD EPYC).", "CCSD(T) in a triple-zeta basis, and MP2 in a quadruple-zeta one, in the DFT code (2 atoms): 5 s on 4 vCPUs (AMD EPYC).", "search for the saddle point, with the learned potential OrbMol-v2 (17 atoms): 335 s on 4 vCPUs (AMD EPYC).", "PBE0-D3(BJ) saddle search and vibrations, in the DFT code (17 atoms): 116 s on 8 vCPUs (AMD EPYC)."]}